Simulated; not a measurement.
{"formula": "Mg14HfZn", "space_group": "Amm2", "property": "orbital make-up of the electronic states", "method": {"name": "r²SCAN, with Löwdin's projections of the states", "program": "our DFT code", "known_error": "In our tests on 61 crystals, our DFT code and VASP agreed within 0.05 eV on a centre and 1 point on a share nine times in ten, but another choice of orbitals often changes a share by 10 to 60% of itself, and typically moves a centre by 0.1 eV, or by 0.3 for an early metal's d and 0.7 for a metal's p."}, "notes": ["Our DFT code projects the states on free atoms' orbitals, made orthogonal by Löwdin's method, and our own script averages over energy, so counts and shares are approximate.", "A shell's centre is the mean energy of the middle 80% of its filled states, over all its element's atoms, and its marks are the means around their 10% and 90% points. Its count includes its share of the bonds, so a formally empty shell has one too.", "In our tests against measurement (in arXiv:1505.05245 and arXiv:2007.11150), r²SCAN put the d states of Zn and Cd 1.6 to 3.2 eV too high.", "Energies are from the Fermi level, and states are counted down to −17 eV. A shell may have gaps between its marks, so its centre is a mean and needn't be a level. Weight in a distant band can pull a mark far out, and the centre too.", "Densities of states are of both spins, and are converged to about 5%, except beside narrow peaks and in dips. Those at the Fermi level are averaged over about 0.1 eV, so beside a steep edge they take in its tail.", "These states are calculated without spin–orbit coupling, which would split Hf 5d."], "caution": "Some of these results are doubtful; see the notes after them.", "structure": {"cell": {"a": 10.072, "b": 6.206, "c": 11.086}, "sites": [["Mg", "2a", 0, 0, 0.0009], ["Mg", "2a", 0, 0, 0.5], ["Mg", "4c", 0.2493, 0, 0.6627], ["Mg", "4c", 0.2655, 0, 0.1576], ["Mg", "4d", 0, 0.2465, 0.2503], ["Mg", "4e", 0.5, 0.2441, 0.758], ["Mg", "8f", 0.2559, 0.2474, 0.4161], ["Hf", "2b", 0.5, 0, 0.5081], ["Zn", "2b", 0.5, 0, 0.9938]], "relaxed_in": "r²SCAN", "starting_structure": "a calculated one from the Alexandria database"}, "values": {"filled_shells": {"Hf 5d": {"electrons_per_atom": 4.1, "centre_eV": -1.26, "lower_mark_eV": -3.5, "upper_mark_eV": -0.2}, "Zn 3d": {"electrons_per_atom": 10.0, "centre_eV": -7.21, "lower_mark_eV": -7.3, "upper_mark_eV": -7.1}}, "states_at_the_fermi_level_per_eV_per_atom": 0.4, "mean_states_per_eV_per_atom_in_ranges_from_the_fermi_level": {"−1.5 to 0 eV": 0.45, "−0.3 to 0 eV": 0.41, "0 to 0.3 eV": 0.44, "0 to 1.5 eV": 0.46}, "shares_at_the_fermi_level_percent": {"Hf 5d": 26, "the rest": 74}, "states_at_the_fermi_level_per_eV_per_atom_of_its_element": {"Hf 5d": 1.68, "Zn 3d": 0.008}}, "ground_state": {"method": "r²SCAN", "program": "our DFT code", "energy_above_hull_meV_per_atom": 66, "magnetic_order": "none"}, "notes_on_the_results": {"notes": ["Within 1.5 eV of the Fermi level the density of states, per eV and atom and averaged over about 0.1 eV, is highest (0.55) at −0.95 eV. Within 1.5 eV of the Fermi level it is lowest (0.37) at −0.45 eV.", "The rest of the states lies in shells that aren't named, such as most elements' outer s, or in no orbital, as between the atoms. At the Fermi level it is so large that the named shells are a poor description. Most metals' empty p shells aren't projected on, so their neighbours' counts and shares take in part of that weight.", "The remaining notes are on the crystal's structure and ground state.", "Learned potentials relaxed some other structures of this formula and put them higher, and DFT didn't calculate them, so one may still be lower."]}, "run_times": {"this_property": ["Our DFT code, r²SCAN single point with density of states (16 atoms, 196 k-points, 1,008-point k-mesh for the density of states): 55 s on 16 vCPUs (AMD EPYC)."]}}